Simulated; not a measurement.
{"formula": "Pd8InSn2", "space_group": "C2/m", "property": "Bader charges", "method": {"name": "r²SCAN, with Bader's analysis of the density", "program": "our DFT code", "known_error": "In our tests on over 100 crystals, our DFT code's and VASP's mean charges of an element differed by 0.01 e in the median, and by about 0.3 e at most, in perchlorates, where our DFT code's match a calculation with all the electrons."}, "notes": ["Sites are numbered by element in the order of the structure's list, and are given only where an element's atoms differ by 0.05 e or more.", "A Bader charge is not an oxidation state: in a salt it's usually smaller, and in an alloy it also counts how the atoms share the space.", "Our own script averages the atoms' charges, and gives any maximum of the density on a bond between two like atoms of a non-metal or metalloid to those atoms.", "Electrons between the atoms, as in an electride, count as an atom's unless the density has a maximum there.", "The values leave out spin–orbit coupling."], "structure": {"cell": {"a": 14.47, "b": 4.11, "c": 6.396, "beta": 108.43}, "sites": [["Pd", "4i", 0.0925, 0, 0.4608], ["Pd", "4i", 0.1746, 0, 0.9227], ["Pd", "4i", 0.3461, 0, 0.7799], ["Pd", "4i", 0.4648, 0, 0.2642], ["In", "2a", 0, 0, 0], ["Sn", "4i", 0.2911, 0, 0.3336]], "relaxed_in": "r²SCAN", "starting_structure": "a calculated one from the Alexandria database"}, "values": {"mean_charges_e": {"Pd": -0.3, "In": 0.78, "Sn": 0.83}, "charges_of_unlike_sites_e": {"Pd1": -0.28, "Pd2": -0.33, "Pd3": -0.34, "Pd4": -0.26}, "mean_basin_volumes_Å3": {"Pd": 16.7, "In": 15.3, "Sn": 15.7}}, "ground_state": {"method": "r²SCAN", "program": "our DFT code", "energy_above_hull_meV_per_atom": 54, "magnetic_order": "none"}, "notes_on_the_results": {"notes": ["The remaining notes are on the crystal's structure and ground state.", "Another structure of this formula, one from Alexandria in space group Immm, lies 28 meV per atom below the crystal."]}, "run_times": {"this_property": ["Our DFT code, r²SCAN single point with Bader charges (11 atoms, 512 k-points): 10 s on 16 vCPUs (AMD EPYC)."]}}